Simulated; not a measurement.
{"formula": "Ta5Si3", "space_group": "I4/mcm", "property": "a calculation that gave no result", "of": {"calculation": "a search for hops in a learned potential", "settings": {"ion": "Ta", "by": "vacancy"}}, "method": {"name": "a search for hops in a learned potential, for the crystal as relaxed in r²SCAN", "program": "UPET 0.3.1, and the DFT code"}, "caution": "The crystal's structure or ground state is in some doubt; see the notes after the results.", "structure": {"cell": {"a": 6.528, "c": 11.855}, "sites": [["Ta", "4c", 0, 0, 0], ["Ta", "16l", 0.1651, 0.6651, 0.1499], ["Si", "4a", 0, 0, 0.25], ["Si", "8h", 0.3704, 0.8704, 0]], "relaxed_in": "r²SCAN", "starting_structure": "a measured one from the Crystallography Open Database"}, "ground_state": {"method": "r²SCAN", "program": "dft", "energy_above_hull_meV_per_atom": 0, "magnetic_order": "none"}, "notes_on_the_results": {"notes": ["No barrier is given for Ta by vacancies, since the lowest path that was found between Ta's own sites needs a hop of 3.05 Å, while Si's lie 2.56 Å from them, so that a cycle of jumps through those, which isn't tried, may be lower. So DFT had no sound path to calculate. The search ran in the learned potential PET-MAD, in a supercell of 64 atoms that repeats every 9.2 Å, with the crystal's lattice held. The vacancy and its saddles were then relaxed again in a cell of 256 atoms (17.6 Å), whose energies are given. The vacancy is lowest at Ta1. It is 0.50 eV higher at Ta2. Energies are counted from the vacancy's lowest form. The vacancy's lowest hops are one from Ta2 to Ta2, of 2.85 Å, with its saddle at 2.44 eV; one from Ta2 to Ta2, of 3.05 Å along ⟨110⟩, at 3.01 eV; one from Ta2 to Ta2, of 3.21 Å in the bc plane, at 3.60 eV; one from Ta1 to Ta2, of 3.02 Å, at 3.80 eV. Of 6 candidate hops, 4 were followed to a saddle. As the potential relaxes them, without DFT, the hops that it followed to a saddle cross the crystal along ⟨110⟩ at 3.01 eV, which fails a check and may be far off. That figure doesn't count as a value. Every barrier, place, length and energy here, but the perfect crystal's, comes from structures that the learned potential relaxed and DFT didn't. Within one search, any second potential only recalculates the energies, with no atom moved, and its figures aren't given here.", "The remaining notes are on the crystal's structure and ground state.", "Learned potentials relaxed some other structures of this formula and put them higher, and DFT didn't calculate them, so one may still be lower."]}, "run_times": {"this_calculation": ["The learned potential PET-MAD, relaxations and nudged elastic bands for a vacancy's hops, then single points of the smaller cell in PET-OMat (63 atoms, at least 4 paths, minima and saddles relaxed again with 255 atoms): 2.2 min on 16 vCPUs (Intel Xeon)."]}}